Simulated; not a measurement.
{"formula": "Sc2TiP3", "space_group": "C2/m", "property": "relaxed structure and formation energy", "method": {"name": "r²SCAN", "program": "dft", "known_error": "On compounds other than oxides and halides in our tests, it missed measured formation enthalpies by 0.06 eV per atom and volumes by 1.6% on average. Its competing phases and elements may have used any of our builds. Put on one zero, their energies agreed within 0.13 meV per atom in nine of ten, but about one magnetic run in fifty ended in another state."}, "notes": ["A learned potential took the relaxation's first steps, and DFT finished it. No distortion of lower symmetry was looked for, except any that an order of spins or orbitals brings, so the crystal may be unstable against one.", "The hull is built from a list of measured and predicted phases of these elements, in the same method. Most of those were relaxed by a learned potential and then loosely by DFT, which in a few left the potential's cell as it was.", "In our tests the cohesive energies of 22 transition metals missed by 0.4 eV per atom on average, and a compound carries its elements' errors in proportion.", "The states at the Fermi level are averaged over about 0.1 eV.", "A label such as Sc1 counts that element's sites, in the structure's order.", "The formation energy is relative to hcp Sc (ferromagnetic in r²SCAN, unlike the real metal; the moments lower that metal by about 40 meV per Sc atom), ω-Ti (lower in r²SCAN than its usual form) and black P (measured enthalpies usually start from red P or else from white P, which lies higher).", "Our list of phases has no other structure of this formula, so none was compared."], "values": {"formation_energy_eV_per_atom": -1.527, "energy_above_hull_meV_per_atom": 40, "cohesive_energy_eV_per_atom": 5.34, "band_gap_eV": 0.0, "states_at_fermi_level_per_eV_per_atom": 0.37, "unenhanced_sommerfeld_coefficient_mJ_per_K2_per_mol_of_atoms": 0.87, "density_g_per_cm3": 3.64, "volume_Å3_per_atom": 17.52, "magnetic_order": "none", "dimensions_of_bonding": 3, "is_polar": false, "nearest_neighbours_Å": {"Ti–P": 2.54, "Sc–P": 2.6}, "neighbours": {"Sc1": "6 P (2 at 2.60 and 4 at 2.65 Å), 8 Sc (4 at 3.65, 2 at 3.68 and 2 at 3.70 Å) and 4 Ti at 3.68 Å [ScP₆ octahedron]", "Sc2": "6 P (2 at 2.60 and 4 at 2.61 Å), 6 Sc (4 at 3.66 and 2 at 3.68 Å) and 6 Ti at 3.67 Å [ScP₆ octahedron]", "Sc3": "6 P (2 at 2.61, 2 at 2.64 and 2 at 2.65 Å), 8 Sc at 3.61 to 3.70 Å and 4 Ti (2 at 3.68 and 2 at 3.69 Å) [ScP₆ octahedron, angles 87 to 94°]", "Ti": "6 P at 2.54 Å [TiP₆ octahedron]", "P1": "2 Ti at 2.54 Å and 4 Sc (2 at 2.60 and 2 at 2.64 Å)", "P2": "2 Ti at 2.54 Å and 4 Sc (2 at 2.61 and 2 at 2.65 Å)"}, "shortest_distances_of_other_pairs_Å": {"Ti–Ti": 3.67}, "lowest_mixture_of_other_formulas": [{"formula": "ScP", "space_group": "Fm-3m", "share_of_atoms": 0.667, "formation_energy_eV_per_atom": -1.693, "structure_is_from": "the Materials Project"}, {"formula": "TiP", "space_group": "P6_3/mmc", "share_of_atoms": 0.333, "formation_energy_eV_per_atom": -1.314, "structure_is_from": "the Materials Project"}], "energy_above_that_mixture_meV_per_atom": 40}, "structure": {"cell": {"a": 6.353, "b": 11.004, "c": 6.376, "beta": 109.41}, "sites": [["Sc", "2a", 0, 0, 0], ["Sc", "2d", 0, 0.5, 0.5], ["Sc", "4g", 0, 0.3361, 0], ["Ti", "4h", 0, 0.1669, 0.5], ["P", "4i", 0.238, 0, 0.7385], ["P", "8j", 0.249, 0.1707, 0.2594]], "relaxed_in": "r²SCAN", "before_relaxation": {"source": "a calculated one from the Alexandria database", "space_group": "C2/m", "cell": {"a": 6.345, "b": 11.007, "c": 6.373, "beta": 109.43}, "sites": [["Sc", "2a", 0, 0, 0], ["Sc", "2d", 0, 0.5, 0.5], ["Sc", "4g", 0, 0.3363, 0], ["Ti", "4h", 0, 0.1669, 0.5], ["P", "4i", 0.2382, 0, 0.7384], ["P", "8j", 0.2489, 0.1705, 0.2593]]}}, "notes_on_the_results": {"notes": ["Through their 6 P, Sc1 and Sc3 each share edges with 8 Sc and 4 Ti, and corners with 2 Sc (Sc–P–Sc 176 to 177°) and 4 Ti. Through its 6 P, Sc2 shares edges with 6 Sc and 6 Ti, and corners with 6 Sc (Sc–P–Sc 176 to 177°). Through its 6 P, Ti shares edges with 9 Sc and 3 Ti, and corners with 6 Sc.", "No lower state came from starting with parallel or opposed spins."]}, "run_times": {"relaxation_and_ground_state": ["The learned potential PET-MAD, first guess at the structure, which DFT may not use (12 atoms): 11 s on 4 vCPUs (AMD EPYC).", "r²SCAN single point, 4 runs (12 atoms): from 12 s (180 k-points, light settings) to 15 s (192 k-points, light settings) on 4 vCPUs (AMD EPYC), summing to 54 s.", "r²SCAN single point, 9 runs: from 10 s (12 atoms, 180 k-points, spin-polarised, light settings) to 21 s (24 atoms, 90 k-points, spin-polarised, light settings) on 16 vCPUs (AMD EPYC), summing to 2.4 min.", "r²SCAN relaxation, 2 runs (12 atoms): 10 s (192 k-points, 4 steps) and 17 s (8×8×8 k-mesh, 3 steps) on 16 vCPUs (AMD EPYC).", "r²SCAN single point with band energies (12 atoms, 6×6×6 k-mesh, bands at 306 k-points): 14 s on 16 vCPUs (AMD EPYC).", "Together these used 53 vCPU-minutes."]}}